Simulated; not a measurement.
{"formula": "TaCl4", "space_group": "C2/m", "property": "Seebeck coefficient against doping and temperature", "of": {"carriers": "electrons"}, "method": {"name": "Boltzmann equation at a constant relaxation time, on r²SCAN's bands with spin–orbit coupling and without rVV10", "program": "The DFT code and BoltzTraP2 26.3.1", "known_error": "In our only tests with gaps over 1 eV in r²SCAN, on three oxides and TiCoSb, whose gaps reach 2.2 eV, it fell short of all 14 measured coefficients, typically by a third."}, "notes": ["BoltzTraP2 interpolated the bands from 109 k-points that symmetry leaves distinct, and misses further points near the edges by about 1 meV.", "Each mass is that of one parabolic band with as many electrons and the same conductivity or Seebeck coefficient. Those are of the electrons alone, and count the undoped crystal's own among them.", "The values without an axis are for grains of all orientations side by side. In so low a symmetry the axes are the conductivity's principal ones, which are found anew at each doping and temperature.", "While one sign of carrier conducts, the coefficient depends on how the relaxation time changes with energy, and not on its length. The second set of values has scattering in proportion to the density of states, which in doped crystals missed measurements by more, nearly always falling short, and sometimes had the wrong sign.", "The highest power factor is sought among the dopings of 10¹⁷ to 10²¹ per cm³ that give the coefficient the carriers' own sign, and leave the Fermi level within 0.5 eV of the gap.", "Doping only moves the Fermi level in the static crystal's bands, which is crude at 10²¹ per cm³. Phonon drag and polarons are left out, and whether the crystal can be so doped or so heated isn't calculated.", "The remaining notes are on the crystal's structure and ground state.", "The gap of a halide in r²SCAN+rVV10 is typically 25 to 35% too narrow, by our tests."], "caution": "Some of these results are doubtful; see the notes after them.", "values": {"net_doping_per_cm3": [1e+18, 1e+19, 1e+20, 1e+21], "seebeck_coefficient_microvolt_per_K": {"300 K": [-627, -429, -237, -79], "600 K": [-708, -510, -313, -124], "900 K": [-729, -542, -344, -145]}, "seebeck_coefficient_with_scattering_by_density_of_states_microvolt_per_K": {"300 K": [-565, -368, -179, -40], "600 K": [-654, -456, -261, -82], "900 K": [-693, -503, -306, -115]}, "seebeck_coefficient_by_axis_microvolt_per_K": {"best conducting": {"300 K": [-630, -432, -241, -81], "600 K": [-711, -513, -316, -125], "900 K": [-733, -544, -346, -146]}, "second": {"300 K": [-621, -423, -232, -73], "600 K": [-698, -500, -303, -112], "900 K": [-716, -531, -333, -133]}, "third": {"300 K": [-632, -434, -240, -87], "600 K": [-722, -524, -328, -147], "900 K": [-747, -562, -364, -169]}}, "conductivity_over_relaxation_time_1e18_per_ohm_m_s": {"300 K": [0.011, 0.11, 1.1, 8.8], "600 K": [0.0086, 0.086, 0.84, 7.0], "900 K": [0.0073, 0.066, 0.65, 5.5]}, "conductivity_over_relaxation_time_by_axis_1e18_per_ohm_m_s": {"best conducting": {"300 K": [0.016, 0.16, 1.6, 14], "600 K": [0.013, 0.13, 1.3, 11], "900 K": [0.011, 0.1, 0.98, 8.5]}, "second": {"300 K": [0.013, 0.13, 1.2, 9.5], "600 K": [0.0094, 0.094, 0.92, 7.3], "900 K": [0.0076, 0.069, 0.67, 5.5]}, "third": {"300 K": [0.0043, 0.043, 0.42, 3.3], "600 K": [0.0036, 0.036, 0.35, 3.1], "900 K": [0.0033, 0.03, 0.29, 2.6]}}, "undoped_seebeck_coefficient_microvolt_per_K": {"900 K": -804}, "undoped_seebeck_coefficient_with_scattering_by_density_of_states_microvolt_per_K": {"900 K": -793}, "undoped_seebeck_coefficient_by_axis_microvolt_per_K": {"best conducting": {"900 K": -827}, "second": {"900 K": -772}, "third": {"900 K": -806}}, "undoped_conductivity_over_relaxation_time_1e18_per_ohm_m_s": {"900 K": 0.0023}, "undoped_conductivity_over_relaxation_time_by_axis_1e18_per_ohm_m_s": {"best conducting": {"900 K": 0.0034}, "second": {"900 K": 0.0024}, "third": {"900 K": 0.001}}, "undoped_carriers_of_each_sign_per_cm3": {"900 K": 3.4e+17}, "fermi_level_above_the_conduction_band_bottom_eV": {"300 K": [-0.12, -0.07, 0.0, 0.11], "600 K": [-0.31, -0.19, -0.07, 0.08], "900 K": [-0.51, -0.34, -0.16, 0.04]}, "conductivity_mass_in_electron_masses": {"300 K": [2.6, 2.6, 2.6, 3.2], "600 K": [3.3, 3.3, 3.3, 4.0], "900 K": [4.3, 4.3, 4.3, 5.1]}, "seebeck_mass_in_electron_masses": {"300 K": [2.8, 2.8, 2.8, 2.7], "600 K": [2.6, 2.6, 2.6, 2.3], "900 K": [2.3, 2.3, 2.2, 1.9]}, "highest_power_factor_over_relaxation_time_1e10_W_per_m_K2_s": {"300 K": 7.4, "600 K": 12, "900 K": 13}, "doping_at_that_power_factor_per_cm3": {"300 K": 3e+20, "600 K": 5e+20, "900 K": 6e+20}, "seebeck_coefficient_at_that_power_factor_microvolt_per_K": {"300 K": -149, "600 K": -179, "900 K": -192}, "gap_of_these_bands_eV": 1.37}, "structure": {"cell": {"a": 11.755, "b": 6.752, "c": 8.177, "beta": 131.78}, "sites": [["Ta", "4g", 0, 0.2185, 0], ["Cl", "4i", 0.2172, 0, 0.1814], ["Cl", "4i", 0.3116, 0, 0.8423], ["Cl", "8j", 0.0299, 0.2446, 0.3078]], "relaxed_in": "r²SCAN+rVV10", "starting_structure": "a measured one from the Crystallography Open Database"}, "ground_state": {"method": "r²SCAN+rVV10", "program": "dft", "energy_above_hull_meV_per_atom": 8, "magnetic_order": "none"}, "notes_on_the_results": {"notes": ["The undoped crystal's own electrons and holes change the coefficient by 10 μV/K or more up to 10¹⁸ per cm³ at 900 K, and the second set's often at heavier doping and lower temperature too. Those values hang on the gap, and on giving electrons and holes the same relaxation time. r²SCAN usually makes a gap too narrow. HSE06 gives these bands a gap of 2.09 eV.", "The bands have a gap of 1.37 eV, against a gap of 1.39 eV without spin–orbit coupling.", "Within 0.3 eV of their bottom, the conduction bands have minima at Γ (one valley).", "The undoped values hang on the gap, and the coefficient above all on the assumption that electrons and holes have the same relaxation time. At 300 and 600 K the gap is too wide for the sums to give them.", "The remaining notes are on the crystal's structure and ground state.", "Learned potentials relaxed some other structures of this formula and put them higher, and DFT didn't calculate them, so one may still be lower."]}, "run_times": {"this_property": ["r²SCAN single point, 2 runs (10 atoms): 6 s (45 k-points) and 14 s (180 k-points) on 4 vCPUs (AMD EPYC).", "r²SCAN single point with band energies, 2 runs (10 atoms, 45 k-points): 10 s (bands at 20 k-points) and 18 s (bands at 69 k-points) on 4 vCPUs (AMD EPYC).", "r²SCAN+SOC single point with band energies, 2 runs (10 atoms, 45 k-points): 12 s (bands at 55 k-points) and 26 s (bands at 94 k-points) on 16 vCPUs (Intel Xeon).", "BoltzTraP2, band interpolation and Boltzmann transport (10 atoms, 4 bands, 109 irreducible k-points): 4 s on 4 vCPUs (AMD EPYC).", "BoltzTraP2, band interpolation and search for valleys (10 atoms, 4 bands, 109 irreducible k-points): 2 s on 4 vCPUs (AMD EPYC).", "Together these used 14 vCPU-minutes."]}}